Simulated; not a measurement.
{"step": "In–O + H₂ → In–H + H–O", "site": "one of the stack's own In–O bonds", "place": "0.2 Å into the amorphous SiO₂ from interface 2, amorphous InGaZnO₄ over amorphous SiO₂", "stack": "amorphous SiO₂ on amorphous InGaZnO₄ (model 2)", "series": ["the reactions of one bond (at In22–O83, one of the stack's own In–O bonds) in a stack of amorphous SiO₂ on amorphous InGaZnO₄ (model 2), by the reagent", "the step X–Y + H₂ → X–H + H–Y (X and Y are the bond's own atoms), at the bonds of one interface in a stack of amorphous SiO₂ on amorphous InGaZnO₄ (model 2), at interface 2, amorphous InGaZnO₄ over amorphous SiO₂"], "model": "The clean cell has 245 atoms and is 11.0 × 11.0 Å in the plane. It repeats 14 Å of amorphous InGaZnO₄ and 13 Å of amorphous SiO₂, with no vacuum. The periodic stack has 14 Å of amorphous InGaZnO₄ and 13 Å of amorphous SiO₂, with two abrupt interfaces and no hydrogen. Both glasses were melted and quenched together, with walls to keep their cations from mixing, on the learned potential NEP89, and then annealed on the learned potential PET-MAD, while a restraint kept the layers from polarising along the normal. This one was chosen from 8 that r²SCAN relaxed, by their energies, gaps, built-in fields and odd coordinations. r²SCAN aged it by keeping whichever of 280 local disturbances lowered it, and relaxed its atoms and its period at a fixed area. It is one model of many possible local structures.", "method": "Plane-wave PAW DFT in our DFT code, with waves that fade out about a cutoff of 510 eV and end at 561, the one k-point (¼, ¼, ¼) and 0.01 eV of Gaussian smearing. A model of springs sketched routes for this step, with its possible partners and the sides from which they meet. PET-MAD and another learned potential followed those, and proposed 2 routes. The meta-GGA r²SCAN took a single point at each one's top, and relaxed the ends of each, with all atoms free in a fixed lattice. It ran a climbing-image nudged elastic band of five inner images on 1 of them. The screened hybrid HSE06 then relaxed that route's ends and band again. The values in the double range-separated hybrid HISS are single points on HSE06's structures. The values in r²SCAN+rVV10 and the GGA RPBE are single points on r²SCAN's structures. The periodic images of each stage's fitted dipole are removed by this study's own model of layered dielectrics. Every functional's start, top and end were solved with a search for lower electronic states. This is one step at one site of one model, and another mechanism can be lower. The energies have no vibrations, tunnelling or temperature.", "known_errors": "Against 10 measured activation energies of H₂'s reaction with dangling bonds and of the H's loss, with zero-point terms, HSE06 was 0.35 eV off on average (16% of their size). That missed our marks, but beat predicting no change between like cases. The others' mean misses were: HISS 0.36 eV (17%), r²SCAN 0.39 eV (18%). At the Si and Ge of a channel, its barriers counted from H₂ in the gas were on average 0.33 eV too low (21%), and its energies to free an H atom 0.48 eV too high (18%). Some of the measured barriers count from H₂ dissolved in the oxide, which could move that first error by 0.1 eV (6%) either way. Those are all in Si, SiGe, SiC or SiO₂, and no other material's, passivant's or step's energy was checked. In 162 cases drawn at random, a wider search from another seed found a top over 0.1 eV lower in r²SCAN for 11, by up to 1.05 eV (65% of its barrier). In 124 cases, VASP's r²SCAN barrier on the same structures differed by 0.01 eV on average (0.9%).", "notes": ["In HSE06 and r²SCAN an atom over 5 Å away moves by over 0.4 Å between the ends, so the energies may include a change in the stack itself.", "The two paths differ in whether In31–O227 changes, so some of the functionals' spread may come from that."], "conventions": "The reaction energy is the end's less the start's. Each is this route's own local minimum, with the reactants or the products side by side, and their lowest form can lie well under it. Atoms keep their numbers in the clean stack, but for added ones and the site's own H, which follow those, and z runs across the layers. Each near atom is given in one periodic image, so a bond may cross the cell's edge. An IAO charge is an atom's charge in our DFT code's intrinsic atomic orbitals.", "bonds_in_HSE06": {"broken": ["In22–O81", "In22–O83", "In22–O92", "Zn45–O189", "Zn53–O73", "H246–H247"], "formed": ["In22–H246", "In31–O227", "Zn53–O92", "O83–H247"]}, "barrier_eV": {"HSE06": 1.23, "HISS": 1.39, "r²SCAN": 1.32, "r²SCAN+rVV10": 1.37, "RPBE": 1.21}, "reverse_barrier_eV": {"HSE06": 0.3, "HISS": 0.34, "r²SCAN": 0.17, "r²SCAN+rVV10": 0.15, "RPBE": 0.27}, "reaction_energy_eV": {"HSE06": 0.93, "HISS": 1.05, "r²SCAN": 1.15, "r²SCAN+rVV10": 1.21, "RPBE": 0.94}, "eV over the neutral site alone and H₂ in the gas": {"start": {"HSE06": 0.04, "HISS": 0.02, "r²SCAN": -0.02, "r²SCAN+rVV10": -0.12, "RPBE": 0.19}, "top": {"HSE06": 1.27, "HISS": 1.41, "r²SCAN": 1.3, "r²SCAN+rVV10": 1.25, "RPBE": 1.4}, "end": {"HSE06": 0.98, "HISS": 1.07, "r²SCAN": 1.13, "r²SCAN+rVV10": 1.1, "RPBE": 1.13}}, "agreement_of_the_functionals": {"spread_of_the_barrier": "0.18 eV, or 15% of HSE06's barrier", "all_give_the_reaction_energy_one_sign": true}, "paths": {"HSE06": {"distance_along_it_angstrom": [0.0, 1.45, 2.06, 3.62, 5.95, 7.87, 9.08], "uncorrected_energy_eV": [0.0, 0.04, 0.04, 0.29, 0.74, 1.23, 0.93], "lengths_angstrom": {"In22–O81": [2.28, 2.27, 2.27, 2.33, 2.44, 3.04, 3.21], "In22–O83": [2.41, 2.34, 2.34, 2.34, 2.47, 3.26, 3.38], "In22–O92": [2.32, 2.51, 2.51, 2.63, 2.77, 2.94, 3.18], "In22–H246": [4.57, 4.29, 3.87, 3.44, 2.56, 1.86, 1.71], "In31–O227": [2.91, 3.0, 2.98, 2.81, 2.73, 2.53, 2.44], "Zn45–O189": [2.13, 2.13, 2.12, 2.15, 2.15, 2.23, 2.81], "Zn53–O73": [2.18, 3.09, 3.1, 3.19, 3.22, 3.29, 3.37], "Zn53–O92": [2.98, 2.25, 2.25, 2.2, 2.18, 2.1, 2.06], "O83–H247": [4.14, 4.53, 4.31, 3.49, 2.11, 1.34, 0.98], "H246–H247": [0.74, 0.74, 0.74, 0.74, 0.75, 0.9, 1.5]}}, "r²SCAN": {"distance_along_it_angstrom": [0.0, 1.04, 2.4, 4.42, 6.65, 8.47, 9.52], "uncorrected_energy_eV": [0.0, 0.0, 0.05, 0.33, 0.79, 1.33, 1.15], "lengths_angstrom": {"In22–O81": [2.27, 2.27, 2.27, 2.32, 2.36, 2.87, 3.13], "In22–O83": [2.41, 2.41, 2.36, 2.36, 2.63, 3.26, 3.34], "In22–O92": [2.3, 2.3, 2.4, 2.54, 2.57, 2.79, 3.12], "In22–H246": [4.56, 4.22, 4.45, 3.33, 2.6, 1.85, 1.72], "Zn45–O189": [2.13, 2.13, 2.14, 2.15, 2.14, 2.21, 2.53], "Zn53–O73": [2.17, 2.17, 2.89, 3.2, 3.2, 3.3, 3.38], "Zn53–O92": [3.0, 3.01, 2.43, 2.23, 2.25, 2.13, 2.06], "O83–H247": [4.12, 4.49, 3.97, 3.46, 2.07, 1.3, 1.0], "H246–H247": [0.74, 0.74, 0.74, 0.74, 0.74, 0.92, 1.4]}}}, "hydrogen's_vibrations_in_r²SCAN": {"moving_atoms_with_all_others_held": ["H246", "H247"], "harmonic_modes_per_cm": {"start": [136, 187, 204, 262, 312, 4413], "top": ["408i", 589, 1005, 1243, 1539, 2075], "end": [586, 630, 890, 1122, 1800, 2926], "H₂ in the gas": [4437]}, "zero_point_energy_to_add_eV": {"barrier": {"H": 0.058, "D": 0.041}, "top_over_H₂_in_the_gas": {"H": 0.12, "D": 0.09}, "reverse_barrier": {"H": -0.093, "D": -0.066}, "reaction_energy": {"H": 0.151, "D": 0.107}}}, "rates": {"about": "Estimates as (kT/h) exp(−barrier/kT), with any zero-point term above, and with no entropy or tunnelling. They are for atoms that already lie as at that end, so the supply of a reactant isn't in them. A barrier under 0.15 eV has none, nor has a path with no top between its ends, or an end that is held or that lies over a dip. The isotope ratio is from the harmonic partition functions of the modes above. An error of 0.1 eV is a factor of 18 at 125 °C, and of 6 at 400 °C.", "forward at 125 °C": {"log10_per_second": {"HSE06": -3.4, "HISS": -5.4, "r²SCAN": -4.5, "r²SCAN+rVV10": -5.2, "RPBE": -3.1}, "spread_in_decades": 2.3, "rate_over_that_with_D_for_every_moving_H": 1.6}, "forward at 400 °C": {"log10_per_second": {"HSE06": 3.5, "HISS": 2.3, "r²SCAN": 2.8, "r²SCAN+rVV10": 2.5, "RPBE": 3.7}, "spread_in_decades": 1.4, "rate_over_that_with_D_for_every_moving_H": 1.8}, "reverse at 125 °C": {"log10_per_second": {"HSE06": 10.3, "HISS": 9.8, "RPBE": 10.7}, "spread_in_decades": 0.9, "rate_over_that_with_D_for_every_moving_H": 2.5}, "reverse at 400 °C": {"log10_per_second": {"HSE06": 11.6, "HISS": 11.3, "RPBE": 11.8}, "spread_in_decades": 0.5, "rate_over_that_with_D_for_every_moving_H": 1.9}}, "electrons_in_HSE06": {"gap of amorphous InGaZnO₄, eV": 2.62, "start": {"iao_charges": {"H246": -0.02, "H247": 0.02, "In22": 1.26, "O83": -0.85}}, "top": {"iao_charges": {"H246": -0.11, "H247": 0.23, "In22": 1.19, "O83": -0.84}}, "end": {"iao_charges": {"H246": -0.2, "H247": 0.39, "In22": 1.03, "O83": -0.76}}}, "ends_in_HSE06": {"start": [{"atom": "H246", "bonds_angstrom": {"H247": 0.744}}, {"atom": "H247", "bonds_angstrom": {"H246": 0.744}}, {"atom": "In22", "bonds_angstrom": {"O206": 2.058, "O227": 2.118, "O209": 2.161, "O81": 2.277, "O92": 2.318, "O83": 2.415}}, {"atom": "O83", "bonds_angstrom": {"Si142": 1.612, "Ga9": 1.874, "In22": 2.415}, "bond_angles_degrees": [92.8, 124.3, 128.0]}], "end": [{"atom": "H246", "bonds_angstrom": {"In22": 1.708}}, {"atom": "H247", "bonds_angstrom": {"O83": 0.982}}, {"atom": "In22", "bonds_angstrom": {"H246": 1.708, "O206": 2.056, "O227": 2.099, "O209": 2.106}, "bond_angles_degrees": [82.8, 92.1, 110.8, 122.9, 124.5, 126.2]}, {"atom": "O83", "bonds_angstrom": {"H247": 0.982, "Si142": 1.65, "Ga9": 2.064}, "bond_angles_degrees": [102.1, 117.5, 127.6]}]}, "near_atoms_in_HSE06_angstrom": {"start": {"H247": [-0.26, -1.34, -2.9], "H246": [0.14, -1.93, -3.11], "O83": [0.2, 0.85, 0.57], "In22": [-1.34, -0.93, 1.1], "O103": [2.19, -0.9, 1.14], "Ga9": [1.21, 0.57, 2.13], "Si142": [-0.14, 2.31, -0.04], "O206": [-2.03, -0.82, -0.84], "Si166": [2.68, -1.32, -0.33], "O81": [0.13, -0.79, 2.83], "O67": [2.57, -0.08, -1.35], "O64": [0.04, 2.25, -1.66], "O108": [1.9, -2.64, -0.88], "O209": [-2.59, 0.58, 2.01], "O176": [-1.55, 2.86, 0.5], "O92": [-0.01, -2.82, 0.91], "Zn50": [1.35, -2.39, 2.25], "O189": [0.3, 1.9, 3.17], "O61": [1.03, 3.41, 0.55], "Si146": [0.73, -3.6, -0.29], "O226": [1.89, 0.52, -3.74], "O227": [-2.55, -2.11, 2.37], "Si175": [-3.46, -1.32, -1.31], "Zn53": [-1.61, -3.43, 3.35], "O198": [-4.17, -1.82, 0.09], "O112": [-0.39, -3.98, -1.39], "O229": [-2.5, 0.01, -3.87], "O91": [-0.36, 0.56, -5.07], "Zn45": [0.57, 1.86, 5.29], "In31": [-4.0, -4.28, 1.07], "O130": [-0.21, -2.45, -5.94], "O73": [-2.26, -3.27, 5.43]}, "top, those over 0.1 Å from the start": {"H247": [0.0, 0.0, 0.0], "H246": [-0.23, -0.84, -0.2], "O83": [0.51, 1.16, 0.42], "In22": [-1.89, -1.04, 0.64], "O103": [2.04, -0.84, 1.01], "Si142": [-0.1, 2.58, -0.05], "O206": [-2.45, -0.88, -1.32], "Si166": [2.55, -1.42, -0.4], "O67": [2.72, -0.32, -1.55], "O64": [-0.07, 2.67, -1.67], "O108": [1.62, -2.64, -0.92], "O209": [-2.67, 0.45, 1.86], "O92": [0.01, -3.25, 1.08], "Zn50": [1.33, -2.28, 2.23], "O189": [0.23, 1.95, 3.12], "O61": [0.98, 3.7, 0.58], "Si146": [0.84, -3.84, -0.17], "O226": [1.63, 0.6, -3.64], "O227": [-2.69, -2.32, 2.03], "Si175": [-3.98, -1.21, -1.62], "Zn53": [-1.31, -3.64, 2.67], "O198": [-4.47, -1.51, -0.08], "O112": [-0.13, -4.62, -1.2], "O229": [-2.68, -0.05, -4.12], "O91": [-0.45, 0.47, -5.22], "O73": [-2.39, -3.08, 5.73]}, "end, those over 0.1 Å from the start": {"H247": [0.26, 0.44, -0.19], "H246": [-0.29, -0.94, 0.02], "O83": [0.61, 1.25, 0.23], "In22": [-1.92, -0.97, 0.55], "O103": [1.97, -0.79, 0.95], "Si142": [-0.12, 2.68, -0.15], "O206": [-2.62, -0.7, -1.37], "Si166": [2.5, -1.43, -0.43], "O81": [0.22, -0.8, 2.93], "O67": [2.78, -0.38, -1.6], "O64": [-0.15, 2.72, -1.76], "O108": [1.52, -2.61, -0.93], "O209": [-2.72, 0.47, 1.85], "O92": [0.06, -3.38, 1.15], "Zn50": [1.32, -2.28, 2.21], "O189": [0.15, 1.96, 2.83], "O61": [0.97, 3.75, 0.48], "Si146": [0.84, -3.87, -0.17], "O226": [1.57, 0.63, -3.59], "O227": [-2.74, -2.31, 1.94], "Si175": [-4.11, -1.14, -1.66], "Zn53": [-1.33, -3.55, 2.66], "O198": [-4.63, -1.44, -0.12], "O112": [-0.14, -4.65, -1.19], "O229": [-2.75, -0.03, -4.15], "O91": [-0.48, 0.49, -5.2], "Zn45": [0.59, 1.85, 5.61], "O73": [-2.44, -3.07, 5.8]}}, "run_times": ["r²SCAN relaxation in our DFT code (245 atoms): 64 s on 16 vCPUs (AMD EPYC).", "r²SCAN single point with a search for lower states in our DFT code, 4 runs (245 to 247 atoms): 119 to 450 s each on 16 vCPUs (AMD EPYC, Intel Xeon).", "sketches of the reaction's routes from a model of springs: 4 s on 2 vCPUs (AMD EPYC).", "searches for saddles and their ends with a learned potential, and not DFT (247 atoms): 25 s on one shared H100.", "r²SCAN single point in our DFT code, 2 runs (247 atoms): 49 to 113 s each on 16 vCPUs (AMD EPYC, Intel Xeon).", "r²SCAN relaxation of a reaction's end in our DFT code, 4 runs (247 atoms): 158 to 419 s each on 16 vCPUs (AMD EPYC, Intel Xeon).", "search of the reaction's routes with the learned potential PET-MAD (247 atoms): 1,516 s on 16 vCPUs (AMD EPYC).", "r²SCAN elastic band in our DFT code (247 atoms): 1,164 s on 16 vCPUs (AMD EPYC).", "HSE06 relaxation in our DFT code (245 atoms): 499 s on 16 vCPUs (AMD EPYC).", "HSE06 single point with a search for lower states in our DFT code, 4 runs (245 to 247 atoms): 34 to 39 s each on one H200.", "HSE06 relaxation of a reaction's end in our DFT code, 2 runs (247 atoms): 17 to 20 s each on one H200.", "HSE06 elastic band in our DFT code (247 atoms): 149 s on one H200.", "HISS single point with a search for lower states in our DFT code, 4 runs (245 to 247 atoms): 48 to 66 s each on one H200.", "RPBE single point with a search for lower states in our DFT code, 4 runs (245 to 247 atoms): 85 to 199 s each on 16 vCPUs (AMD EPYC, Intel Xeon).", "r²SCAN+rVV10 single point with a search for lower states in our DFT code, 4 runs (245 to 247 atoms): 113 to 165 s each on 16 vCPUs (AMD EPYC, Intel Xeon).", "r²SCAN displacements of hydrogen in our DFT code, 3 runs (247 atoms): 301 to 636 s each on 16 vCPUs (AMD EPYC, Intel Xeon)."]}